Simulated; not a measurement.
{"formula": "Ag3Sb", "space_group": "Pmm2", "property": "Seebeck coefficient against doping and temperature", "of": {"carriers": "electrons"}, "method": {"name": "Boltzmann equation at a constant relaxation time, on r²SCAN's bands with spin–orbit coupling", "program": "The DFT code and BoltzTraP2 26.3.1", "known_error": "In our tests on six undoped semimetals at 300 K, it had the wrong sign in four, and missed the measured coefficients by 9 to 177 μV/K. In later tests with the DFT code on ScAs and WSi₂, whose bands overlap by over 1 eV, it had the right signs, and missed their small coefficients by up to 7 μV/K. Our only test on a doped crystal whose bands overlap by over 0.1 eV in r²SCAN was Cu₃SbSe₄, which is really a semiconductor, and there it missed measured coefficients by up to 340 μV/K."}, "notes": ["Each mass is that of one parabolic band with as many electrons and the same conductivity or Seebeck coefficient. Those are of the electrons alone, and count the undoped crystal's own among them.", "The values without an axis are for grains of all orientations side by side.", "While one sign of carrier conducts, the coefficient depends on how the relaxation time changes with energy, and not on its length. The second set of values has scattering in proportion to the density of states, which in doped crystals missed measurements by more, nearly always falling short, and sometimes had the wrong sign. Among undoped semimetals it had the measured sign in CoSi, NbP, NbAs, TaAs and ScAs, but on r²SCAN's bands not in Fe₂VAl.", "Doping only moves the Fermi level in the static crystal's bands, which is crude at 10²¹ per cm³. Phonon drag and polarons are left out, and whether the crystal can be so doped or so heated isn't calculated.", "The remaining notes are on the crystal's structure and ground state.", "A real form can lie above another if it is made at high pressure or temperature. DFT can also misrank two forms, as r²SCAN puts rutile above anatase, and hcp Co above bcc."], "caution": "Some of these results are doubtful; see the notes after them.", "values": {"seebeck_coefficient_microvolt_per_K": null}, "structure": {"cell": {"a": 3.261, "b": 4.681, "c": 5.165}, "sites": [["Ag", "1a", 0, 0, 0], ["Ag", "1b", 0, 0.5, 0.329], ["Ag", "1c", 0.5, 0, 0.4712], ["Sb", "1d", 0.5, 0.5, 0.82]], "relaxed_in": "r²SCAN", "starting_structure": "a calculated one from the Materials Project"}, "ground_state": {"method": "r²SCAN", "program": "dft", "energy_above_hull_meV_per_atom": 115, "magnetic_order": "none"}, "notes_on_the_results": {"notes": ["The interpolation misses further points by about 17 meV, which is more than our check allows. So the figures are only a guide, and aren't counted as this crystal's values.", "The undoped crystal's own electrons and holes change the coefficient by 10 μV/K or more up to 10²¹ per cm³ at 300 K, up to 10²¹ at 600 K and up to 10²¹ at 900 K, and the second set's often at heavier doping and lower temperature too. Those values, of which some even have their sign reversed, hang on the overlap, and on giving electrons and holes the same relaxation time. r²SCAN can close a real gap.", "The bands have an overlap of 2.40 eV, against an overlap of 2.27 eV without spin–orbit coupling. A narrow gap or an overlap can change much with the method, and these results with it.", "Within 0.3 eV of their bottom, the conduction bands have minima at a point near k = (0.32, 0.5, 0.5) (2 valleys, in one spin–orbit branch) and at a point near k = (0.33, 0.5, 0.5) (2 valleys, in one spin–orbit branch, 0.08 eV higher). Here k is in the reciprocal axes of the conventional cell. Valleys with a barrier of under 15 meV between them count as one. Where the coupling parts the spins, a valley that is named for a point may lie beside it.", "BoltzTraP2 interpolated the bands from 633 k-points that symmetry leaves distinct, and misses further points in and around the overlap by about 17 meV.", "If the real crystal has a gap, even HSE06 may leave it too narrow or closed, since the structure was relaxed without one, which can move the bonds that set it.", "The undoped values hang on the overlap, and the coefficient above all on the assumption that electrons and holes have the same relaxation time. At 600 and 900 K the two sets disagree even in its sign, so the bands alone don't settle it.", "The highest power factor is sought among the dopings of 10¹⁷ to 10²¹ per cm³ that give the coefficient the carriers' own sign, and leave the Fermi level within 0.5 eV of the overlap. At 900 K it is still rising at one of those limits. At 300 and 600 K there is no such doping. At 900 K its coefficient is under 100 μV/K in size, so the carriers' own conduction of heat would leave a poor thermoelectric.", "The remaining notes are on the crystal's structure and ground state.", "Another structure of this formula, a measured one (COD 1510041) in space group Pmmn, lies 70 meV per atom below the crystal."]}, "run_times": {"this_property": ["r²SCAN+SOC single point with band energies, 4 runs (4 atoms, 648 k-points): from 12 s (bands at 96 k-points) to 37 s (bands at 299 k-points) on 16 vCPUs, summing to 88 s.", "BoltzTraP2, band interpolation and Boltzmann transport (4 atoms, 12 bands, 633 irreducible k-points): 46 s on 4 vCPUs (AMD EPYC).", "BoltzTraP2, band interpolation and search for valleys (4 atoms, 12 bands, 633 irreducible k-points): 36 s on 4 vCPUs (AMD EPYC).", "Together these used 29 vCPU-minutes."]}}